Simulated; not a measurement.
{"formula": "Ca8Rh2Ag", "space_group": "Cm", "property": "relaxed structure and formation energy", "method": {"name": "r²SCAN", "program": "dft", "known_error": "On alloys and other crystals with few anions or none in our tests, it missed measured formation enthalpies by 0.05 eV per atom and volumes by 1.5% on average. Its competing phases and elements may have used any of our builds. Put on one zero, their energies agreed within 0.13 meV per atom in nine of ten, but about one magnetic run in fifty ended in another state."}, "notes": ["A learned potential took the relaxation's first steps, and DFT finished it. No distortion of lower symmetry was looked for, except any that an order of spins or orbitals brings, so the crystal may be unstable against one.", "The hull is built from a list of measured and predicted phases of these elements, in the same method. Most of those were relaxed by a learned potential and then loosely by DFT, which in a few left the potential's cell as it was.", "In our tests the cohesive energies of 22 transition metals missed by 0.4 eV per atom on average, and a compound carries its elements' errors in proportion.", "The states at the Fermi level are averaged over about 0.1 eV.", "A label such as Ca1 counts that element's sites, in the structure's order.", "The formation energy is relative to fcc Ca, fcc Rh and fcc Ag.", "Our list of phases has no other structure of this formula, so none was compared."], "structure": {"cell": {"a": 8.87, "b": 13.077, "c": 5.964, "beta": 105.22}, "sites": [["Ca", "2a", 0, 0, 0], ["Ca", "2a", 0.2461, 0, 0.588], ["Ca", "4b", 0.1192, 0.2659, 0.788], ["Ca", "4b", 0.3217, 0.3642, 0.3748], ["Ca", "4b", 0.4197, 0.1364, 0.1971], ["Rh", "4b", 0.1223, 0.1857, 0.2923], ["Ag", "2a", 0.6202, 0, 0.9174]], "relaxed_in": "r²SCAN", "before_relaxation": {"source": "a calculated one from the Alexandria database", "space_group": "Cm", "cell": {"a": 8.931, "b": 13.18, "c": 5.906, "beta": 105.29}, "sites": [["Ca", "2a", 0, 0, 0], ["Ca", "2a", 0.2436, 0, 0.591], ["Ca", "4b", 0.1183, 0.2633, 0.7911], ["Ca", "4b", 0.3202, 0.365, 0.3767], ["Ca", "4b", 0.4193, 0.1355, 0.2011], ["Rh", "4b", 0.1212, 0.1855, 0.2945], ["Ag", "2a", 0.6179, 0, 0.9072]]}}, "values": {"formation_energy_eV_per_atom": -0.229, "energy_above_hull_meV_per_atom": 57, "cohesive_energy_eV_per_atom": 2.99, "band_gap_eV": 0.0, "states_at_fermi_level_per_eV_per_atom": 0.55, "unenhanced_sommerfeld_coefficient_mJ_per_K2_per_mol_of_atoms": 1.3, "density_g_per_cm3": 3.16, "volume_Å3_per_atom": 30.34, "magnetic_order": "none", "dimensions_of_bonding": 3, "is_polar": true, "nearest_neighbours_Å": {"Ca–Rh": 2.89, "Ca–Ag": 3.16}, "neighbours": {"Ca1 and Ca2": "2 Rh at 3.02 to 3.03 Å, 1 Ag at 3.27 to 3.38 Å and 10 Ca at 3.54 to 4.06 Å", "Ca3": "2 Rh at 3.14 and 3.18 Å, 1 Ag at 3.16 Å and 8 Ca at 3.54 to 3.94 Å", "Ca4 and Ca5": "2 Rh at 2.89 to 2.91 Å (109 to 110° apart), 1 Ag at 3.27 to 3.35 Å and 7 Ca at 3.35 to 3.73 Å", "Rh": "8 Ca at 2.89 to 3.18 Å [square antiprism]", "Ag": "8 Ca at 3.16 to 3.38 Å"}, "lowest_mixture_of_other_formulas": [{"formula": "Ca3Rh", "space_group": "Pnma", "share_of_atoms": 0.455, "formation_energy_eV_per_atom": -0.305, "structure_is_by_analogy": true}, {"formula": "Ca6RhAg2", "space_group": "P-62m", "share_of_atoms": 0.409, "formation_energy_eV_per_atom": -0.287, "structure_is_by_analogy": true}, {"formula": "Ca5Rh", "space_group": "Pnma", "share_of_atoms": 0.136, "formation_energy_eV_per_atom": -0.215, "structure_is_from": "the Materials Project"}], "energy_above_that_mixture_meV_per_atom": 57}, "notes_on_the_results": {"notes": ["No lower state came from starting with parallel or opposed spins. The first, coarse run had moments, which died in the relaxation."]}, "run_times": {"relaxation_and_ground_state": ["The learned potential PET-MAD, first guess at the structure, which DFT may not use (11 atoms): 13 s on 4 vCPUs (AMD EPYC).", "r²SCAN single point, 2 runs (11 atoms): 19 s (96 k-points, light settings) and 51 s (30 k-points, spin-polarised) on 4 vCPUs (AMD EPYC).", "r²SCAN single point, 11 runs (11 atoms): from 17 s (324 k-points) to 36 s (96 k-points, spin-polarised, light settings) on 16 vCPUs (AMD EPYC), summing to 4.2 min.", "r²SCAN relaxation (11 atoms, 135 k-points, spin-polarised, 4 steps): 54 s on 16 vCPUs (AMD EPYC).", "r²SCAN single point with band energies (11 atoms, 150 k-points, bands at 219 k-points): 42 s on 16 vCPUs (AMD EPYC).", "Together these used 99 vCPU-minutes."]}}